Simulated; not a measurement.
{"formula": "V2CoPt", "space_group": "P4/mmm", "property": "orbital make-up of the electronic states", "method": {"name": "r²SCAN, with Löwdin's projections of the states", "program": "our DFT code", "known_error": "In our tests on 61 crystals, our DFT code and VASP agreed within 0.05 eV on a centre and 1 point on a share nine times in ten, but another choice of orbitals often changes a share by 10 to 60% of itself, and typically moves a centre by 0.1 eV, or by 0.3 for an early metal's d and 0.7 for a metal's p."}, "notes": ["Our DFT code projects the states on free atoms' orbitals, made orthogonal by Löwdin's method, and our own script averages over energy, so counts and shares are approximate.", "A shell's centre is the mean energy of the middle 80% of its filled states, over all its element's atoms, and its marks are the means around their 10% and 90% points. Its count includes its share of the bonds, so a formally empty shell has one too.", "Energies are from the Fermi level, and states are counted down to −12 eV, or −17 for V 3d. A shell may have gaps between its marks, so its centre is a mean and needn't be a level. Weight in a distant band can pull a mark far out, and the centre too.", "Densities of states are of both spins, and are converged to about 5%, except beside narrow peaks and in dips. Those at the Fermi level are averaged over about 0.1 eV, so beside a steep edge they take in its tail.", "The rest of the states lies in shells that aren't named, such as most elements' outer s, or in no orbital, as between the atoms. Most metals' empty p shells aren't projected on, so their neighbours' counts and shares take in part of that weight.", "These states are calculated without spin–orbit coupling, which would split Pt 5d.", "The remaining notes are on the crystal's structure and ground state.", "r²SCAN puts the magnetic metals Cr, Fe and Co too low in energy beside many of their compounds, so one that has been made can seem unstable, most of all where that element is among its competing phases.", "r²SCAN can give a metal moments that are too large, or that the real one lacks, and can choose the wrong order."], "values": {"filled_shells": {"V 3d": {"electrons_per_atom": 3.9, "centre_eV": -1.85, "lower_mark_eV": -5.1, "upper_mark_eV": -0.3}, "Co 3d": {"electrons_per_atom": 7.8, "centre_eV": -2.01, "lower_mark_eV": -4.2, "upper_mark_eV": -0.7}, "Pt 5d": {"electrons_per_atom": 8.8, "centre_eV": -4.6, "lower_mark_eV": -5.7, "upper_mark_eV": -2.1}}, "states_at_the_fermi_level_per_eV_per_atom": 0.8, "mean_states_per_eV_per_atom_in_ranges_from_the_fermi_level": {"−1.5 to 0 eV": 1.34, "−0.3 to 0 eV": 0.92, "0 to 0.3 eV": 0.66, "0 to 1.5 eV": 1.0}, "shares_at_the_fermi_level_percent": {"V 3d": 71, "Co 3d": 14, "Pt 5d": 6, "the rest": 9}, "states_at_the_fermi_level_per_eV_per_atom_of_its_element": {"V 3d": 1.14, "Co 3d": 0.46, "Pt 5d": 0.18}}, "structure": {"cell": {"a": 3.72, "c": 3.724}, "sites": [["V", "2e", 0, 0.5, 0.5], ["Co", "1a", 0, 0, 0], ["Pt", "1c", 0.5, 0.5, 0]], "relaxed_in": "r²SCAN", "starting_structure": "a calculated one, made by putting other elements into a structure from the Materials Project or the Crystallography Open Database and relaxing it with the learned potential PET-OMat"}, "ground_state": {"method": "r²SCAN", "program": "our DFT code", "energy_above_hull_meV_per_atom": 63, "magnetic_order": "antiferromagnetic"}, "notes_on_the_results": {"notes": ["Within 1.5 eV of the Fermi level the density of states, per eV and atom and averaged over about 0.1 eV, is highest (1.62) at −0.65 eV. It stays above half of that from −2.58 to −0.03 eV, which reaches beyond those 1.5 eV. Within 1.5 eV of the Fermi level it is lowest (0.57) at +0.30 eV."]}, "run_times": {"this_property": ["Our DFT code, r²SCAN single point with density of states (8 atoms, 500 k-points, 2,916-point k-mesh for the density of states, spin-polarised): 17 s on 16 vCPUs (AMD EPYC)."]}}